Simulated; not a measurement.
{"material": "amorphous Si₅₄Mg₂₇B₁₀Ca₉ oxynitride with 23% N", "nominal_atomic_percent": {"B": 4.12, "Ca": 3.71, "Mg": 11.13, "N": 13.52, "O": 45.26, "Si": 22.26}, "how_its_cells_were_made": "The learned potential PET-MAD-S 1.6 cooled 6 melts of about 102 atoms (starting temperature 3800 to 4300 K) at 100 to 120 K/ps, with its pressure corrected to DFT's, to 45% of their starting temperature, and then to 300 K in a few ps. VASP, in r²SCAN+rVV10 without spin, then relaxed each glass's atoms and volume at 0 K. Springs kept the hot anions from pairing. So fast a quench leaves more disorder than a real glass has, and the composition may really crystallise or unmix.", "cell": "Number 6 of 6. One cell's values scatter about the glass's.", "atoms_in_the_cell": {"B": 4, "Ca": 4, "Mg": 11, "N": 14, "O": 46, "Si": 23}, "structure": {"method": "A learned potential's quench, last relaxed in r²SCAN+rVV10 by our DFT code.", "cubic_cell_side_angstrom": 10.753, "positions_angstrom": {"B": [[0.47, 7.24, 1.09], [5.77, 6.91, 0.76], [8.63, 3.88, 4.72], [8.79, 3.18, 2.27]], "Ca": [[2.73, 4.71, 5.57], [7.82, 0.15, 6.89], [2.5, 9.5, 10.24], [2.48, 1.46, 2.52]], "Mg": [[8.15, 7.77, 4.91], [0.13, 1.8, 9.62], [10.6, 4.81, 0.59], [4.17, 4.68, 8.4], [5.53, 8.64, 5.95], [8.26, 6.08, 2.07], [7.91, 0.93, 0.2], [0.51, 0.27, 4.76], [5.99, 2.81, 6.0], [7.34, 8.4, 10.27], [9.31, 7.79, 8.35]], "N": [[10.0, 4.14, 5.23], [8.2, 4.13, 9.5], [0.05, 5.59, 9.31], [5.43, 3.77, 2.17], [2.09, 2.36, 8.89], [3.15, 0.66, 6.8], [8.85, 1.96, 1.59], [9.86, 3.32, 7.83], [6.89, 6.22, 0.25], [6.57, 6.83, 5.97], [3.53, 8.68, 5.61], [1.68, 6.31, 1.28], [6.0, 5.51, 8.38], [4.25, 10.2, 0.9]], "O": [[2.98, 4.7, 10.19], [5.69, 10.17, 7.25], [6.12, 8.18, 1.29], [0.73, 8.56, 0.74], [1.06, 9.54, 6.17], [9.41, 10.23, 1.31], [8.73, 0.1, 3.72], [3.23, 3.14, 3.82], [7.52, 4.35, 5.42], [1.08, 5.3, 3.72], [4.48, 0.69, 9.29], [7.32, 7.96, 8.33], [0.66, 7.76, 7.96], [7.09, 9.42, 4.98], [0.29, 0.96, 2.96], [2.43, 5.59, 7.63], [4.4, 6.67, 0.61], [3.52, 2.51, 0.59], [6.32, 10.43, 2.67], [4.0, 3.21, 7.03], [5.49, 3.86, 10.18], [6.61, 1.21, 4.98], [0.57, 6.68, 5.71], [6.7, 10.24, 10.28], [7.17, 2.28, 7.52], [2.39, 7.13, 9.69], [1.47, 2.89, 6.32], [0.93, 3.12, 0.35], [9.46, 8.5, 6.38], [5.97, 1.63, 0.49], [4.38, 8.68, 3.15], [10.13, 1.36, 5.98], [8.87, 1.35, 9.29], [9.38, 6.54, 3.98], [8.69, 5.99, 7.63], [2.33, 10.38, 3.89], [9.12, 4.38, 1.75], [1.98, 7.78, 3.5], [5.14, 4.58, 4.82], [3.27, 9.39, 8.11], [6.86, 6.23, 3.44], [3.56, 5.64, 3.21], [8.39, 3.18, 3.62], [10.02, 6.74, 1.24], [0.54, 10.69, 10.19], [9.29, 8.82, 9.95]], "Si": [[6.5, 5.57, 4.83], [3.04, 8.94, 4.03], [10.33, 9.6, 0.13], [9.55, 0.73, 2.43], [8.35, 2.69, 8.52], [9.49, 4.86, 8.56], [2.35, 3.13, 10.33], [2.68, 2.24, 7.33], [7.01, 6.55, 7.58], [7.11, 0.01, 4.05], [5.23, 9.4, 2.0], [2.68, 9.73, 6.56], [4.38, 4.16, 3.34], [5.12, 3.02, 0.78], [10.55, 2.88, 6.32], [2.95, 6.19, 0.14], [10.52, 5.67, 4.64], [5.32, 0.25, 10.63], [2.12, 6.28, 2.93], [1.38, 6.36, 8.58], [0.25, 8.1, 6.41], [6.69, 4.96, 9.83], [4.35, 10.7, 7.88]]}}, "density": {"method": "The volume that VASP's r²SCAN+rVV10 gave after the learned potential's quench.", "known_error": "It was 4% from the measured density (root mean square) in 45 oxide glasses and dense films.", "g_per_cm3": 2.74}, "thermal_conductivity": {"method": "Calculated by the harmonic theory of Allen and Feldman, in r²SCAN+rVV10 without spin, by our plane-wave PAW DFT code. That relaxed the cell's atoms again at its volume, to 0.003 eV/Å, and found its force constants by perturbation theory, at 500 eV and Γ. They were interpolated to 4×4×4 wavevectors, with the long-ranged forces of the Born charges. A mode's diffusivity sums its couplings to the others by the heat flux, and we gave that sum's delta function a Gaussian's standard deviation of 1.5 meV, which is four spacings of the lower half of the modes. The modes have Bose–Einstein statistics, and the structure is frozen at every temperature. Anharmonicity, the long free paths of sound waves, any electrons' heat and a film's interfaces are left out.", "known_error": "It usually reads low, and it failed its check on films. For about 55 bulk oxide glasses at room temperature, it gave a median 0.8 of the measured value, and 0.65 to 1.1 for eight in ten. About a quarter of those were measured as diffusivities, which we multiplied by our own heat capacities. For 19 oxide and nitride films the median was 0.8 too, but that range was 0.5 to 1.6, and it predicted the changes between one laboratory's films no better than assuming none. In–Zn and In–Ga–Zn oxides read 0.45 to 0.75, and no oxide of Hf or Zr could be checked. Other temperatures are nearly unchecked, and the cold values can be much lower still, as Si₃N₄'s was at 100 K.", "at_300_k_w_per_m_k": 1.03, "along_x_y_and_z_at_300_k_w_per_m_k": [1.09, 0.975, 1.03], "by_temperature_w_per_m_k": {"100 K": 0.486, "150 K": 0.703, "200 K": 0.852, "250 K": 0.956, "300 K": 1.03, "400 K": 1.13, "500 K": 1.19, "600 K": 1.23}}, "dielectric_response": {"method": "Perturbation theory in r²SCAN+rVV10 by our DFT code, on a shifted 2×2×2 mesh, with the ions' part from the harmonic modes at Γ. One soft mode can dominate that part in a cell.", "known_error": "These weren't themselves checked against measurements. In 356 oxide cells both constants were a median 2% above those of a method in VASP, whose static constant erred by about 25% against measured oxides. That one was 1.6 to 1.8 times too high for five of nine films with much La or Zr, and only 0.4 to 0.6 of the four highest measured constants, those of Nb₂O₅, SrTa₂O₆, LaLuO₃ and a bismuth borate.", "electronic_dielectric_constant": 2.83, "static_dielectric_constant": 7.38, "mean_born_charges_e": {"B": 2.18, "Ca": 2.42, "Mg": 2.06, "N": -2.07, "O": -1.8, "Si": 3.08}}, "run_times": ["r²SCAN+rVV10 relaxation, perturbation theory with a field and Allen–Feldman sums in our DFT code (102 atoms): 611 s on 16 vCPUs (AMD EPYC)."]}